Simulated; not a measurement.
{"formula": "HfRh8Sb2", "space_group": "Immm", "property": "Mössbauer parameters", "of": {"nucleus": "121Sb"}, "method": {"name": "r²SCAN", "program": "dft", "known_error": "In our tests its isomer shifts missed 16 measured ones by 0.5 mm/s on average, and its quadrupole couplings missed 83 measured ones of various elements, three of them Sb's, by 10% in the median."}, "notes": ["The parameters are for atoms at rest. Velocities are for the γ ray of 37.13 keV. The coupling is eQVzz, for the ground level's tabulated quadrupole moment Q of −543 mb (Stone, IAEA, INDC(NDS)-0833, 2021).", "The isomer shift is against InSb, from the density at the nucleus by a straight line that is fitted to the measured shifts of 16 sites. In our tests that line put InSb itself at +0.47 mm/s, and not at zero. How well it ranks similar crystals hasn't been tested.", "Spin–orbit coupling is left out, which can move the gradients at and beside Hf and Sb. In our tests it moved some heavy elements' by next to nothing, and Bi's in Bi₂Se₃ by over half."], "structure": {"cell": {"a": 4.018, "b": 7.172, "c": 12.204}, "sites": [["Hf", "2a", 0, 0, 0], ["Rh", "4h", 0, 0.2267, 0.5], ["Rh", "4j", 0.5, 0, 0.1521], ["Rh", "8l", 0, 0.2591, 0.1683], ["Sb", "4i", 0, 0, 0.3281]], "relaxed_in": "r²SCAN", "starting_structure": "a calculated one from the Alexandria database"}, "values": {"sites": {"Sb": {"isomer_shift_mm_per_s": 2.57, "quadrupole_coupling_mm_per_s": -1.89, "Vzz_1e21_V_per_m2": 4.3, "asymmetry": 0.09, "Vzz_axis": "along c"}}}, "ground_state": {"method": "r²SCAN", "program": "dft", "energy_above_hull_meV_per_atom": 55, "magnetic_order": "none"}, "notes_on_the_results": {"notes": ["By Löwdin's projections, Sb's valence shell holds 1.49 s and 3.28 p electrons, of which the p orbital along the axis of Vzz holds 1.08 electrons, and the two across it 1.10 each on average. These counts move charge from anions to cations, so they compare only between sites with like neighbours, and to about 0.03 electron. In our tests an imbalance of under 0.2 electron followed the gradient poorly. In a few test crystals an s electron was worth about −19 mm/s of shift, and a p electron +1."]}, "run_times": {"this_property": ["r²SCAN single point with electric field gradients (11 atoms, 1,080 k-points): 11 s on 16 vCPUs (AMD EPYC).", "r²SCAN single point with electric field gradients (11 atoms, 480 k-points): 80 s on 4 vCPUs (Intel Xeon).", "r²SCAN single point (11 atoms, 480 k-points): 70 s on 4 vCPUs (Intel Xeon).", "Together these used 13 vCPU-minutes."]}}